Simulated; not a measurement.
{"formula": "Rb3AgCd2F9", "space_group": "P-3m1", "property": "orbital make-up of the electronic states", "method": {"name": "r²SCAN, with Löwdin's projections of the states", "program": "our DFT code", "known_error": "In our tests on 61 crystals, our DFT code and VASP agreed within 0.05 eV on a centre and 1 point on a share nine times in ten, but another choice of orbitals often changes a share by 10 to 60% of itself, and typically moves a centre by 0.1 eV, or by 0.3 for an early metal's d and 0.7 for a metal's p."}, "notes": ["Our DFT code projects the states on free atoms' orbitals, made orthogonal by Löwdin's method, and our own script averages over energy, so counts and shares are approximate.", "A shell's centre is the mean energy of the middle 80% of its filled states, over all its element's atoms, and its marks are the means around their 10% and 90% points. Its count includes its share of the bonds, so a formally empty shell has one too.", "What a shell has below the lowest energy that is counted, as in the 2s bands of N, O and F, is left out, so its count can be short.", "In our tests against measurement (in arXiv:1505.05245 and arXiv:2007.11150), r²SCAN put the d states of Zn and Cd 1.6 to 3.2 eV too high.", "Energies are from the Fermi level, and states are counted down to −12 eV, or −17 for Rb 4p and Cd 4d. A shell may have gaps between its marks, so its centre is a mean and needn't be a level. Weight in a distant band can pull a mark far out, and the centre too.", "Densities of states are of both spins, and are converged to about 5%, except beside narrow peaks and in dips. Those at the Fermi level are averaged over about 0.1 eV, so beside a steep edge they take in its tail.", "The empty d shell of Rb isn't projected on, though those of Ca, Sr and Ba are. So the other atoms' figures take in part of that weight, and can read up to about a fifth higher than they would beside one of those three.", "The rest of the states lies in shells that aren't named, such as most elements' outer s, or in no orbital, as between the atoms. Most metals' empty p shells aren't projected on, so their neighbours' counts and shares take in part of that weight.", "These states are calculated without spin–orbit coupling, which would split Rb 4p.", "The remaining notes are on the crystal's structure and ground state.", "Without a U, r²SCAN can turn an insulating oxide or halide with moments into a metal.", "r²SCAN can give a metal moments that are too large, or that the real one lacks, and can choose the wrong order."], "caution": "The crystal's structure or ground state is in some doubt; see the notes after the results.", "values": {"filled_shells": {"Rb 4p": {"electrons_per_atom": 6.0, "centre_eV": -9.36, "lower_mark_eV": -9.5, "upper_mark_eV": -9.3}, "Ag 4d": {"electrons_per_atom": 9.4, "centre_eV": -2.77, "lower_mark_eV": -4.9, "upper_mark_eV": -0.8}, "Cd 4d": {"electrons_per_atom": 9.9, "centre_eV": -6.54, "lower_mark_eV": -7.4, "upper_mark_eV": -3.8}, "F 2p": {"electrons_per_atom": 5.8, "centre_eV": -3.38, "lower_mark_eV": -5.6, "upper_mark_eV": -2.3}}, "states_at_the_fermi_level_per_eV_per_atom": 0.18, "mean_states_per_eV_per_atom_in_ranges_from_the_fermi_level": {"−1.5 to 0 eV": 0.13, "−0.3 to 0 eV": 0.15, "0 to 0.3 eV": 0.22, "0 to 1.5 eV": 0.044}, "shares_at_the_fermi_level_percent": {"Ag 4d": 56, "F 2p": 39, "Cd 4d": 3, "the rest": 3}, "states_at_the_fermi_level_per_eV_per_atom_of_its_element": {"Ag 4d": 1.53, "Cd 4d": 0.038, "F 2p": 0.12}}, "structure": {"cell": {"a": 6.222, "c": 7.631}, "sites": [["Rb", "1a", 0, 0, 0], ["Rb", "2d", "1/3", "2/3", 0.3388], ["Ag", "1b", 0, 0, 0.5], ["Cd", "2d", "1/3", "2/3", 0.8337], ["F", "3e", 0.5, 0, 0], ["F", "6i", 0.1676, 0.8324, 0.6663]], "relaxed_in": "r²SCAN", "starting_structure": "a calculated one from the Alexandria database"}, "ground_state": {"method": "r²SCAN", "program": "our DFT code", "energy_above_hull_meV_per_atom": 27, "magnetic_order": "ferromagnetic", "kind_of_order_is_decided_in_this_method": false}, "notes_on_the_results": {"notes": ["Within 1.5 eV of the Fermi level the density of states, per eV and atom and averaged over about 0.1 eV, is highest (0.30) at +0.10 eV. It stays above half of that from −0.08 to +0.23 eV. Within 1.5 eV of the Fermi level it is lowest (0.000) at the upper end of that range.", "The remaining notes are on the crystal's structure and ground state.", "The magnetic order is undecided, since the lowest states are too close to rank with confidence.", "The Ag ions lie on a symmetry axis and, by a rough count from the net moment, may have their d level partly filled. Uniform strains that split it led to no clearly lower state, but no run started from a Jahn–Teller distortion that alternates from ion to ion. So r²SCAN could have missed a gap that needs such a distortion, or an order of the orbitals or charges.", "The ground state's Fermi level lies about 0.2 eV below a gap of about 2.8 eV, with 1 hole between them for every 15 atoms."]}, "run_times": {"this_property": ["Our DFT code, r²SCAN single point with density of states (15 atoms, 245 k-points, 1,296-point k-mesh for the density of states, spin-polarised): 85 s on 16 vCPUs (Intel Xeon)."]}}